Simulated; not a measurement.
{"formula": "Ti3TaNb", "space_group": "C2/m", "property": "magnetic ground state among collinear orders", "method": {"name": "r²SCAN", "program": "dft", "known_error": "On metals with no moment on V to Ni or in an f shell in our tests, it told rightly whether a magnet has a net moment or is an antiferromagnet in 4 of 7, gave moments to 7 of 18 that have no magnetic order, and made weak magnets' moments several times too large. Its competing phases and elements may have used any of our builds. Put on one zero, their energies agreed within 0.13 meV per atom in nine of ten, but about one magnetic run in fifty ended in another state."}, "notes": ["The moments are spins alone, and a site's is that within a sphere whose radius is about 0.4 of its atom's shortest bond.", "A label such as Ti1 counts that element's sites, in the structure's order.", "The values with spin–orbit coupling rest on a further run, with no atom moved and the spins started along c. All the others leave it out."], "caution": "Some of these results are doubtful; see the notes after them.", "values": {"magnetic_order": "antiferromagnetic", "kind_of_order_is_decided_in_this_method": false, "net_moment_μB_per_formula_unit": 0.0, "site_moments_μB": {"Ti1": [0.3, -0.3], "Ti2": [0.39, -0.39], "Ti3": [0.46, -0.46], "Ta": [0.03, -0.03], "Nb": [0.1, -0.1]}, "with_spin_orbit": {"sizes_of_spin_moments_μB": {"Ti": {"from": 0.29, "to": 0.46}}}, "without_it_on_the_same_k_points": {"sizes_of_spin_moments_μB": {"Ti": {"from": 0.29, "to": 0.46}}}, "list_of_orders": [{"order": "the ground state's order (spins opposed in none of the Ti2–Ti2 pairs at 2.82 Å, all of the Ti1–Ti1 pairs at 2.87 Å, all of the Ti1–Ti3 pairs at 2.92 Å and all of the Ti3–Ti3 pairs at 2.94 Å)", "energy_meV_per_magnetic_atom": -1.2}, {"order": "spins opposed in half of the Ti2–Ti2 pairs at 2.82 Å and all of the Ti1–Ti1 pairs at 2.87 Å (0.2 μB on only 2/3 of the Ti)", "energy_meV_per_magnetic_atom": -0.5}, {"order": "no moments", "energy_meV_per_magnetic_atom": 0}]}, "structure": {"cell": {"a": 16.877, "b": 3.357, "c": 6.441, "beta": 105.06}, "sites": [["Ti", "4i", 0.007, 0, 0.2287], ["Ti", "4i", 0.2063, 0, 0.8347], ["Ti", "4i", 0.4075, 0, 0.4419], ["Ta", "4i", 0.1945, 0, 0.359], ["Nb", "4i", 0.3947, 0, 0.9658]], "relaxed_in": "r²SCAN", "starting_structure": "a calculated one from the Alexandria database"}, "ground_state": {"method": "r²SCAN", "program": "dft", "energy_above_hull_meV_per_atom": 70}, "notes_on_the_results": {"notes": ["By their coarse meshes of k-points, the list's energies can be several meV off.", "The magnetic order is undecided, since the lowest states are too close to rank with confidence. The values are for one of them. Spins are parallel out to 2.81 Å, and opposed in all of the Ti1–Ti1 pairs at 2.89 Å and in all of the Ti1–Ti3 pairs at 2.95 Å. Only some starts reach its moments, and DFT often gives such a metal moments that the real one lacks, so this one's may not be real.", "This is the lowest state found from 29 collinear starts. The list's distances and energies, per Ti, are from rougher runs with fewer k-points, on the structure relaxed from parallel spins. With the two compared states relaxed and with the full k-points, this state lies 2.8 meV per Ti below the state without moments."]}}